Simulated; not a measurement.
{"material": "amorphous Si₆₀Al₂₇B₁₃ oxide", "family": "silicate glasses and oxynitrides", "design": {"base": "Si", "second": "Al", "second_percent": 27, "third": "B", "third_percent": 13, "fourth": null, "fourth_percent": 0, "nitrogen": 0}, "nominal_atomic_percent": {"Al": 9.64, "B": 4.64, "O": 64.29, "Si": 21.43}, "method": "The learned potential PET-MAD-S 1.6 cooled 6 melts of about 98 atoms (starting temperature 4000 to 4500 K) at 110 to 120 K/ps, with its pressure corrected to DFT's, to 45% of their starting temperature, and then to 300 K in a few ps. r²SCAN+rVV10 then relaxed each glass's atoms and volume at 0 K. Springs kept the hot anions from pairing. So fast a quench leaves more disorder than a real glass has, and the composition may really crystallise or unmix. VASP then calculated the cells in r²SCAN+rVV10 at one k-point, without spin. A cell counts as relaxed if no force is over 0.15 eV/Å. A learned potential proposes how the ions follow a strain or a field, and directions in which it slides are pinned. That can leave one cell's modulus a fifth too high. The moduli are Voigt's averages, an upper bound. Neighbours are counted within 1.32 times the cation's usual distance to its three nearest anions, and their means are over the cations. The mean bond length averages each kind of bond's median. The formation energy is from the elements' crystals and molecules, whose runs had their own cutoff and k-meshes, with no correction. The electrons' responses are plain r²SCAN's. The spectrum is of independent electrons on a finer mesh, with the empty bands raised by HSE06's shift. Tauc's line is fitted where α is 30,000 to 200,000 per cm, and no gap is given where it ends well below the cells' lowest transitions. The index is at 633 nm, from ε∞ in a finite field, with that spectrum's dispersion.", "check_against_measurements": {"summary": "Against measurements on dense films and bulk glasses of oxides and oxynitrides, this method's mean error, and its root-mean-square error in a change, were: density 1% low and 5% (45 cases); Young's modulus 18% low and 21% (29 cases); index 1% high and 3% (34 cases); dielectric constant κ 3% low and 37% (76 cases); Tauc gap 13% low and 23% (31 cases, and 1 with no value). Over amorphous materials of all sorts, they were 1% high and 2% for 50 bond lengths, and 1% high and 13% for 53 coordination numbers. No formation energy or thermal conductivity was compared.", "properties": {"density": {"bar": "met", "least_change_taken_as_resolved": "12%"}, "Young's modulus": {"bar": "missed, with an error in a change of 21% (23% among films), against a bar of 11% and 64% for predicting no change", "least_change_taken_as_resolved": "26%"}, "refractive index": {"bar": "missed, with an error in a change of 4.1% among films, against a bar of 3.5% and 19% for predicting no change", "least_change_taken_as_resolved": "7%"}, "dielectric constant κ": {"bar": "missed, with an error in a change of 37% (45% among films), against a bar of 15% and 90% for predicting no change", "least_change_taken_as_resolved": "45%"}, "Tauc gap": {"bar": "missed, with an error in a change of 23%, against a bar of 9% and 39% for predicting no change", "least_change_taken_as_resolved": "26%"}, "mean bond length": {"bar": "missed, with an error in a change of 2.7% among films, against a bar of 2% and 22% for predicting no change", "least_change_taken_as_resolved": "4%"}, "mean coordination number": {"bar": "missed, with an error in a change of 13% (15% among films), against a bar of 10% and 69% for predicting no change", "least_change_taken_as_resolved": "17%"}}}, "density_g_per_cm3": {"mean": 2.331, "standard_error": 0.052, "cells": 5}, "youngs_modulus_gpa": {"mean": 70.974, "standard_error": 4.439, "cells": 5}, "refractive_index": {"mean": 1.509, "standard_error": 0.016, "cells": 3}, "static_dielectric_constant": {"mean": 4.545, "standard_error": 0.155, "cells": 3}, "tauc_gap_ev": {"mean": 6.971, "standard_error": 0.096, "cells": 3}, "mean_coordination": {"mean": 3.92, "standard_error": 0.025, "cells": 5}, "mean_bond_length_angstrom": {"mean": 1.636, "standard_error": 0.006, "cells": 5}, "formation_energy_ev_per_atom": {"mean": -2.946, "standard_error": 0.009, "cells": 5}, "reuss_lower_bound_on_youngs_modulus_gpa": 62.573, "neighbours": {"Al": {"O": {"number": 4.146, "median_distance_angstrom": 1.764}}, "B": {"O": {"number": 3.045, "median_distance_angstrom": 1.369}}, "O": {"Al": {"number": 0.632, "median_distance_angstrom": 1.764}, "B": {"number": 0.213, "median_distance_angstrom": 1.369}, "Si": {"number": 1.333, "median_distance_angstrom": 1.617}}, "Si": {"O": {"number": 4.0, "median_distance_angstrom": 1.617}}}, "spectrum": {"note": "Near and below the gap it includes the defect states that so fast a quench leaves.", "photon_energy_ev": [6.0, 6.5, 7.0, 7.5, 8.0, 8.5, 9.0, 9.5, 10.0], "epsilon_2": [0.0, 0.003, 0.023, 0.08, 0.165, 0.337, 0.54, 0.788, 1.134]}, "notes_on_the_results": {"remarks": ["Cell 3 gave no relaxation. The relaxation stalled.", "HSE06's highest filled and lowest empty levels at Γ, which may be a defect's, lie 6.30, 6.30, 6.18 eV apart in the cells. It puts the six levels on each side of the gap 1.17 eV further apart, on average, than r²SCAN does.", "Tauc's line is fitted to the cells' mean r²SCAN spectrum of independent electrons, raised by that much, where α is 30,000 to 200,000 cm⁻¹. α first reaches 10,000 cm⁻¹ at 7.30 eV and 100,000 cm⁻¹ at 8.65 eV.", "The cells' own indices are 1.535, 1.480, 1.512, and those cells' mean density is 2.366 g/cm³."]}, "run_times": ["melt and quench on the learned potential PET-MAD-S 1.6, 6 runs (98 atoms): 4,303 to 10,274 s each on 4 vCPUs (AMD EPYC, Intel Xeon).", "r²SCAN+rVV10 relaxation in VASP, 6 runs (98 atoms): 198 to 722 s each on 16 vCPUs (AMD EPYC, Intel Xeon).", "r²SCAN response to a field in VASP, 3 runs (98 atoms): 831 to 1,551 s each on 16 vCPUs (AMD EPYC, Intel Xeon).", "r²SCAN+rVV10 force constants in VASP, 3 runs (98 atoms): 342 to 700 s each on 16 vCPUs (AMD EPYC, Intel Xeon).", "r²SCAN+rVV10 elastic constants in VASP, 5 runs (98 atoms): 583 to 1,071 s each on 16 vCPUs (AMD EPYC, Intel Xeon).", "HSE06 levels in VASP, 3 runs (98 atoms): 135 to 148 s each on 16 vCPUs (AMD EPYC).", "r²SCAN optical spectrum in VASP, 3 runs (98 atoms): 440 to 607 s each on 16 vCPUs (AMD EPYC, Intel Xeon).", "r²SCAN response to a field in VASP (again, by damped steps, as the Born charges had missed their sum rule) (98 atoms): 1,138 s on 16 vCPUs (Intel Xeon)."]}